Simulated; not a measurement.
{"formula": "C9H13Cl2CuN3", "space_group": "P-1", "property": "magnetic ground state among collinear orders", "method": {"name": "r²SCAN+rVV10", "program": "dft", "known_error": "On insulators without a U in our tests, it told rightly whether a magnet has a net moment or is an antiferromagnet in 124 of 135, missed measured ordered moments by 0.4 μB on average, and gave an order to 9 of 22 that really have none. Its competing phases and elements may have used any of our builds. Put on one zero, their energies agreed within 0.13 meV per atom in nine of ten, but about one magnetic run in fifty ended in another state."}, "notes": ["The moments are spins alone, and a site's is that within a sphere whose radius is about 0.4 of its atom's shortest bond.", "A label such as N1 counts that element's sites, in the structure's order.", "r²SCAN binds monovalent Cu in halides too weakly against divalent Cu and the metal, by 0.3 to 0.5 eV for each Cu atom in our tests against measurement. So it makes the real CuCl, CuBr and CuI unstable, and halides with less Cu too stable.", "Without a U, the gap in r²SCAN+rVV10 of a compound with moments on an open d shell can be several times too narrow."], "caution": "Some of these results are doubtful; see the notes after them.", "structure": {"cell": {"a": 7.243, "b": 8.565, "c": 9.321, "alpha": 80.96, "beta": 77.2, "gamma": 84.5}, "sites": [["N", "2i", 0.1068, 0.3154, 0.0387], ["N", "2i", 0.1286, 0.7159, 0.532], ["N", "2i", 0.1926, 0.7842, 0.7813], ["H", "2i", 0.0702, 0.8333, 0.2132], ["H", "2i", 0.0855, 0.8216, 0.4769], ["H", "2i", 0.1177, 0.6284, 0.472], ["H", "2i", 0.2293, 0.2667, 0.6229], ["H", "2i", 0.2748, 0.9894, 1.0104], ["H", "2i", 0.304, 0.9535, 0.6077], ["H", "2i", 0.3565, 0.4223, 0.0061], ["H", "2i", 0.3737, 0.8021, 0.0616], ["H", "2i", 0.3883, 0.6055, 0.5691], ["H", "2i", 0.4102, 0.7737, 0.4289], ["H", "2i", 0.4488, 0.397, 0.7372], ["H", "2i", 0.4592, 0.9035, 0.8796], ["H", "2i", 0.4806, 0.8227, 0.6763], ["Cu", "2i", 0.0303, 0.2982, 0.2616], ["C", "2i", 0.0135, 0.7537, 0.0208], ["C", "2i", 0.027, 0.2259, 0.8304], ["C", "2i", 0.195, 0.2798, 0.7401], ["C", "2i", 0.1869, 0.8067, 0.915], ["C", "2i", 0.2666, 0.3676, 0.9519], ["C", "2i", 0.3161, 0.3523, 0.8016], ["C", "2i", 0.3336, 0.8795, 0.9669], ["C", "2i", 0.3296, 0.7248, 0.5375], ["C", "2i", 0.3391, 0.8303, 0.6518], ["Cl", "2i", 0.2097, 0.0417, 0.3111], ["Cl", "2i", 0.2467, 0.4581, 0.2961]], "relaxed_in": "r²SCAN+rVV10", "starting_structure": "a measured one from the Crystallography Open Database"}, "values": {"magnetic_order": "antiferromagnetic", "kind_of_order_is_decided_in_this_method": true, "net_moment_μB_per_formula_unit": 0.0, "site_moments_μB": {"N1": [0.05, -0.05], "N2": [0.04, -0.04], "N3": [0.07, -0.07], "Cu": [0.62, -0.62], "Cl2": [0.06, -0.06]}, "list_of_orders": [{"order": "spins opposed in none of the Cu–Cu pairs at 5.59 Å, all at 5.96 Å, none at 6.20 Å and all at 7.24 Å", "energy_meV_per_magnetic_atom": -1.7}, {"order": "spins opposed in all of the Cu–Cu pairs at 5.59 Å, all at 5.96 Å, none at 6.20 Å and none at 7.24 Å", "energy_meV_per_magnetic_atom": -1.7}, {"order": "the ground state's order (spins opposed in all of the Cu–Cu pairs at 5.59 Å, all at 5.96 Å, all at 6.20 Å and none at 7.24 Å)", "energy_meV_per_magnetic_atom": -1.7}, {"order": "spins opposed in none of the Cu–Cu pairs at 5.59 Å, all at 5.96 Å, all at 6.20 Å and all at 7.24 Å", "energy_meV_per_magnetic_atom": -1.7}, {"order": "parallel spins", "energy_meV_per_magnetic_atom": 0}]}, "ground_state": {"method": "r²SCAN+rVV10", "program": "dft", "energy_above_hull_meV_per_atom": 187}, "notes_on_the_results": {"notes": ["By their coarse meshes of k-points, the list's energies can be several meV off.", "Its volume ends 6% smaller than in the measured structure from which it began. The calculation leaves out thermal and zero-point expansion.", "Spins are opposed in all of the Cu–Cu pairs at 5.59 Å and in all at 5.96 Å. The spins form alternating (001) layers, 4.3 to 4.7 Å apart.", "This is the lowest state found from 17 collinear starts. The list's distances and energies, per Cu, are from rougher runs with fewer k-points, on the structure relaxed from parallel spins. With the full k-points, and relaxed only where that promised a gain, this state lies 1.7 meV per Cu below parallel spins. Relaxing this order promised next to no gain, so its structure is the one to which the parallel start relaxed. The list leaves out further states, from −1.5 up."]}}